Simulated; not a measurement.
{"formula": "UMnB4", "space_group": "Pbam", "property": "electric field gradients and quadrupole couplings", "method": {"name": "r²SCAN", "program": "dft", "known_error": "In our tests on 74 crystals, none a known magnet or with a U, 83 quadrupole couplings lay typically 10% from the measured ones, but small ones can be far off, and in four salts with nearly degenerate d orbitals Fe's Mössbauer splittings were mostly 1.6 to 3 times too large."}, "notes": ["The gradients are for atoms at rest. Vzz is the tensor's principal value of largest size. A coupling is the size of eQVzz/h, for the isotope's tabulated quadrupole moment Q (Stone, IAEA, INDC(NDS)-0833, 2021). A site's number counts its element's sites in the structure's order.", "Spin–orbit coupling is left out, which can move the gradients at and beside U. In our tests it moved some heavy elements' by next to nothing, and Bi's in Bi₂Se₃ by over half.", "The gradients are those of the magnetic state, whose order, uneven filling of the orbitals or slight distortion can give a site a gradient or an asymmetry that the structure's symmetry forbids. Where it makes a site's atoms differ, the largest is given. An NQR line leaves out the hyperfine field of that order, which would split it.", "The remaining notes are on the crystal's structure and ground state.", "A partly filled 5f shell has several states in r²SCAN, and a calculation can end in one that is up to 0.1 eV per atom above the lowest, with another gap and another ranking of the magnetic orders. In our tests, r²SCAN's volumes for metals with moments on uranium ran from 4% too small to 7% too large.", "DFT can miss strong correlation in the 5f bands of uranium, so the real states at the Fermi level may be quite different.", "r²SCAN can give a metal moments that are too large, or that the real one lacks, and can choose the wrong order."], "caution": "Some of these results are doubtful; see the notes after them.", "values": {"sites": {"U": {"Vzz_1e21_V_per_m2": null}, "Mn": {"Vzz_1e21_V_per_m2": 2.08, "asymmetry": 0.83, "isotope": "55Mn", "quadrupole_coupling_size_MHz": 16.6, "highest_NQR_line_MHz": 4.51}, "B1": {"Vzz_1e21_V_per_m2": -0.33, "asymmetry": 0.47, "Vzz_axis": "towards a neighbouring B", "isotope": "11B", "quadrupole_coupling_size_MHz": 0.328, "highest_NQR_line_MHz": 0.17}, "B2": {"Vzz_1e21_V_per_m2": 0.8, "asymmetry": 0.54, "Vzz_axis": "along c", "isotope": "11B", "quadrupole_coupling_size_MHz": 0.788, "highest_NQR_line_MHz": 0.412}, "B3": {"Vzz_1e21_V_per_m2": -0.34, "asymmetry": 0.69, "Vzz_axis": "towards a neighbouring B", "isotope": "11B", "quadrupole_coupling_size_MHz": 0.332, "highest_NQR_line_MHz": 0.179}, "B4": {"Vzz_1e21_V_per_m2": -0.13, "asymmetry": 0.71, "Vzz_axis": "at 17° to its shortest bond (to B)", "isotope": "11B", "quadrupole_coupling_size_MHz": 0.128, "highest_NQR_line_MHz": 0.069}}}, "structure": {"cell": {"a": 5.869, "b": 11.371, "c": 3.482}, "sites": [["U", "4g", 0.1274, 0.1504, 0], ["Mn", "4g", 0.1348, 0.4101, 0], ["B", "4h", 0.0257, 0.6911, 0.5], ["B", "4h", 0.113, 0.5457, 0.5], ["B", "4h", 0.1359, 0.9664, 0.5], ["B", "4h", 0.2161, 0.8129, 0.5]], "relaxed_in": "r²SCAN", "starting_structure": "a calculated one from the Materials Project"}, "ground_state": {"method": "r²SCAN", "program": "dft", "energy_above_hull_meV_per_atom": 11, "magnetic_order": "antiferromagnetic"}, "notes_on_the_results": {"notes": ["In 10²¹ V/m², Vzz comes out as −6.61 (asymmetry 0.40) at U. That isn't given as a value, since the f shell may be partly filled, and this calculation can't be relied on for which of its orbitals are filled.", "By Löwdin's projections, B1's p orbital along the axis of Vzz holds 0.84 electrons, and the two across it 0.84 each on average; B2's p orbital along the axis of Vzz holds 0.86 electrons, and the two across it 0.86 each on average; B3's p orbital along the axis of Vzz holds 0.84 electrons, and the two across it 0.84 each on average. These counts move charge from anions to cations, so they compare only between sites with like neighbours, and to about 0.03 electron. In our tests an imbalance of under 0.2 electron followed the gradient poorly.", "At Mn, a coarser mesh of k-points may change the gradient by up to a quarter, or by 0.04 × 10²¹ V/m² where it is small.", "Where the asymmetry is near 1, Vzz's sign and axis say little.", "The remaining notes are on the crystal's structure and ground state.", "The ground state's moments on uranium are the spins alone, without the orbital moments that spin–orbit coupling brings. The real moments on uranium, and their order, may be quite different, and in many such metals they vanish.", "Spin–orbit coupling takes the ground state's density of states at the Fermi level from 0.32 to 0.48 per eV per atom."]}, "run_times": {"this_property": ["r²SCAN single point with electric field gradients, 2 runs (48 atoms, spin-polarised): 99 s (108 k-points) and 3.2 min (240 k-points) on 16 vCPUs (AMD EPYC).", "r²SCAN single point (48 atoms, 180 k-points, spin-polarised): 3.0 min on 16 vCPUs (AMD EPYC).", "Together these used 2.1 vCPU-hours."]}}